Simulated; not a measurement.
{"material": "amorphous Ni₇₈P₁₄W₈", "nominal_atomic_percent": {"Ni": 78, "P": 14, "W": 8}, "how_its_cells_were_made": "The learned potential PET-MAD-S 1.6 cooled 6 melts of about 100 atoms (starting temperature 1700 to 2300 K) at 19 to 26 K/ps, with its pressure corrected to DFT's, to 45% of their starting temperature, and then to 300 K in a few ps. VASP, in r²SCAN at one k-point, with collinear spin from a ferromagnetic start, then relaxed each glass's atoms and volume at 0 K. So fast a quench leaves more disorder than a real glass has, and the composition may really crystallise or unmix.", "cell": "Number 5 of 6. One cell's values scatter about the glass's.", "atoms_in_the_cell": {"Ni": 78, "P": 14, "W": 8}, "structure": {"method": "A learned potential's quench, relaxed in r²SCAN by VASP.", "cubic_cell_side_angstrom": 10.351, "positions_angstrom": {"Ni": [[7.14, 5.82, 4.85], [3.21, 7.92, 5.63], [8.06, 1.51, 1.84], [2.78, 5.66, 2.12], [10.28, 2.49, 0.96], [6.14, 4.24, 9.27], [1.98, 2.84, 9.69], [1.94, 9.9, 5.08], [9.91, 5.25, 7.83], [7.05, 3.47, 3.3], [4.0, 8.87, 9.22], [9.61, 5.8, 0.42], [8.3, 3.61, 8.29], [4.55, 9.64, 2.77], [5.11, 4.27, 4.85], [2.1, 4.75, 8.2], [6.08, 2.62, 0.69], [5.23, 6.38, 6.48], [6.12, 7.35, 2.6], [3.12, 5.43, 6.0], [5.49, 8.6, 0.65], [7.66, 9.75, 0.39], [4.34, 2.62, 9.03], [3.06, 6.98, 0.05], [6.86, 10.05, 5.06], [8.68, 1.41, 6.98], [5.2, 6.62, 9.23], [5.71, 0.34, 9.56], [5.7, 1.45, 3.3], [8.11, 1.55, 4.35], [3.0, 7.12, 7.91], [8.0, 7.99, 4.27], [6.03, 1.88, 5.76], [9.57, 6.66, 5.73], [7.72, 6.02, 9.4], [2.9, 1.26, 3.35], [4.11, 6.34, 3.93], [9.12, 7.52, 7.89], [5.0, 8.68, 7.14], [0.4, 1.1, 9.39], [2.52, 8.32, 3.38], [7.61, 5.64, 7.14], [3.94, 1.6, 1.08], [9.94, 10.21, 0.89], [8.17, 5.66, 2.41], [0.84, 6.79, 9.11], [9.38, 8.06, 10.14], [6.49, 2.11, 8.11], [9.13, 9.87, 8.6], [0.6, 0.33, 7.16], [7.15, 7.84, 6.45], [0.89, 8.33, 6.78], [2.95, 0.58, 9.48], [6.18, 5.34, 0.99], [10.25, 0.62, 4.81], [2.76, 9.68, 7.33], [7.07, 9.69, 2.78], [4.56, 0.8, 7.45], [4.56, 3.77, 2.41], [0.08, 8.58, 4.16], [0.51, 2.64, 3.52], [6.87, 10.24, 7.38], [1.49, 5.05, 0.24], [5.87, 4.07, 7.02], [8.21, 3.81, 0.42], [7.81, 3.51, 5.87], [2.69, 9.34, 1.03], [3.67, 3.11, 6.68], [1.81, 1.99, 5.55], [1.48, 6.33, 4.37], [9.29, 4.54, 4.34], [0.47, 4.94, 2.46], [2.23, 3.22, 1.75], [0.38, 2.8, 7.66], [5.49, 8.16, 4.75], [8.98, 8.15, 2.1], [0.9, 4.32, 5.78], [1.11, 10.22, 2.73]], "P": [[1.72, 1.09, 1.0], [4.21, 2.32, 4.67], [10.22, 3.9, 9.56], [4.25, 5.07, 8.02], [2.39, 1.7, 7.73], [9.02, 3.48, 2.44], [7.4, 7.29, 0.81], [9.18, 10.22, 3.05], [5.93, 5.31, 3.15], [3.95, 7.61, 1.96], [1.22, 6.25, 6.75], [5.87, 0.49, 1.34], [9.78, 6.61, 3.54], [9.83, 2.67, 5.58]], "W": [[2.57, 4.01, 4.04], [8.24, 1.53, 9.64], [4.32, 10.21, 5.21], [9.01, 9.33, 6.17], [6.94, 8.37, 8.82], [3.9, 4.43, 0.14], [1.23, 9.09, 9.32], [1.01, 7.4, 1.44]]}}, "density": {"method": "The volume that VASP's r²SCAN gave after the learned potential's quench.", "known_error": "Against 31 measured amorphous metals it was 3% high on average, and its root-mean-square error in a change was 9%.", "g_per_cm3": 9.71}}